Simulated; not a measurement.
{"formula": "BiCuPtS3", "space_group": "P2_12_12_1", "property": "point defect", "of": {"defect": "Gd on Bi's site"}, "method": {"name": "r²SCAN supercell at one k-point, searched from several starting structures in PBEsol, corrected for its size, and set against HSE06's band edges, with the 4f electrons of Gd held in the core, as many as Gd³⁺ has, but put in the valence for a final correction to the energy", "program": "VASP 6.6.1, with our DFT code for the band edges and the permittivity, and pydefect 0.10.1 for the correction", "known_error": "This sort of defect wasn't checked systematically, but donors' levels deeper than 0.1 eV were 0.4 eV from measured ones on average, and anion vacancies' 0.6 eV; any level at which the 4f shell of Gd gains or loses an electron is missing, and so is any charge that needs one; formation energies were 0.5 eV off for Schottky and Frenkel pairs, nearly all in halides, and a like calculation of neutral oxygen vacancies was 0.8 eV off. The correction for Gd's 4f electrons hasn't been checked against measurement."}, "notes": ["Charges from +2 to −2 were calculated, in a supercell of 96 atoms whose images lie 12.6 Å apart. There, at one mean-value k-point, away from Γ, VASP relaxed 15 defect structures with PBEsol, and then, with r²SCAN, the best at each charge that the defect held. A relaxation stops, often at its first step in the second functional, once it is predicted to gain under 4 meV more in the first or 8 meV in the second, and that gain is counted. One that runs out of steps may have up to 50 meV left. The size correction (after Kumagai and Oba) uses a static permittivity of 26 to 30 by axis.", "An electron that might trap itself beside it wasn't sought. Only the nearest neighbours are listed, so longer bonds may be left out.", "The remaining notes are on the crystal's structure and ground state.", "The ground state's band edges weren't searched for again with spin–orbit coupling, so its gap with that may be too wide. The ground state's two gaps alone don't show whether spin–orbit coupling has inverted the bands.", "r²SCAN puts Cu's and Ag's filled d levels too high, so such a compound's gap is typically 0.6 to 1.1 eV too narrow, and can close.", "With spin–orbit coupling a gap in r²SCAN is usually too narrow, unless the bands are inverted, so it needn't be nearer the real one than the gap without."], "structure": {"cell": {"a": 4.951, "b": 7.755, "c": 12.642}, "sites": [["Bi", "4a", 0.0901, 0.1191, 0.1307], ["Cu", "4a", 0.0226, 0.119, 0.4389], ["Pt", "4a", 0.0049, 0.6324, 0.7496], ["S", "4a", 0.2342, 0.6357, 0.9127], ["S", "4a", 0.2392, 0.1266, 0.9109], ["S", "4a", 0.2379, 0.3809, 0.704]], "relaxed_in": "r²SCAN", "starting_structure": "a calculated one from the Materials Project"}, "values": {"host_band_gap_eV": 1.28, "stable_charges": [0], "transition_levels": [], "formation_energy_with_fermi_level_at_valence_band_top_eV": {"0": 0.69}, "formation_energy_with_fermi_level_in_mid_gap_eV": 0.69, "growth_for_these_energies": {"favours_the_defect": "most", "chemical_potentials_from_elements_at_0_K_eV": {"Gd": -5.46, "Bi": -0.81}, "in_equilibrium_with": ["solid PtS from the Materials Project", "solid GdCuS₂ from the Materials Project"]}}, "ground_state": {"method": "r²SCAN", "program": "our DFT code", "energy_above_hull_meV_per_atom": 0, "magnetic_order": "none"}, "notes_on_the_results": {"notes": ["Aligned by the mean electrostatic potential, HSE06's valence-band top lies 0.56 eV below r²SCAN's, and its conduction-band bottom 0.04 eV above r²SCAN's, whose gap is 0.67 eV with the supercell's settings. These values leave out spin–orbit coupling, which narrows the ground state's gap by 0.21 eV. Unless it is said below, a deep level stays put while those edges move, so its depth changes by that edge's shift.", "The defect is neutral at every Fermi level, with no level in the gap.", "At a charge of 0, it has 4 S at 2.73 to 2.78 Å and 2 Pt at 3.10 Å, where Bi had 4 S at 2.68 to 2.88 Å and 2 Pt at 3.16 to 3.21 Å.", "The 4f electrons of Gd are held in the core, so any band edge, level or trapping that they would bring is left out. But the competing phases have those electrons in the valence. So VASP repeated the finished supercell that way at a charge of 0, with the atoms held and seven more unpaired electrons, and likewise the ferromagnetic metal. That moved the formation energy by +0.14 eV at 0, which the energies here include."]}, "run_times": {"this_property": ["Our DFT code, r²SCAN single point (24 atoms, 24 k-points): 28 s on 4 vCPUs (AMD EPYC).", "Our DFT code, HSE06 single point with band energies (24 atoms, 54 k-points, bands at 7 k-points): 7.6 min on 32 vCPUs (AMD EPYC).", "Our DFT code, r²SCAN single point with band energies (24 atoms, 48 k-points, bands at 4 k-points): 53 s on 4 vCPUs (AMD EPYC).", "Our DFT code, r²SCAN DFPT Γ-point phonons, permittivity and Born charges with their ground state (24 atoms, 96 k-points, 288-point k-mesh for the density and further k-points of its own for the field's response): 14 min on 16 vCPUs (AMD EPYC).", "pydefect, finite-size charge corrections, 12 runs: 2 to 3 s each on 4 vCPUs, summing to 30 s.", "Its runs, timed or not, include those on the perfect crystal, and any on an element, but not those behind its hull of competing phases."]}}